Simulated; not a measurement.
{"formula": "PtCu5Al6", "space_group": "Immm", "property": "plasma frequency and Fermi velocity", "method": {"name": "r²SCAN", "program": "The DFT code and BoltzTraP2 26.3.1", "known_error": "In our tests on 28 metals, its plasma frequencies missed the measured ones by 13% in the median and were mostly too high, most of all in the magnets Fe and FeSn, at 1.7 and 2.6 times the measured."}, "notes": ["BoltzTraP2 interpolated the bands from 1513 irreducible k-points. The sums over the Fermi surface are at 300 K, without spin–orbit coupling. The plasma frequency is Drude's, unscreened. All electrons are taken to have one mean free path λ, which isn't calculated. Correlations that make electrons heavier are left out."], "structure": {"cell": {"a": 4.255, "b": 5.862, "c": 12.665}, "sites": [["Pt", "2a", 0, 0, 0], ["Cu", "2d", 0.5, 0, 0.5], ["Cu", "4i", 0, 0, 0.3332], ["Cu", "4j", 0.5, 0, 0.1679], ["Al", "4h", 0, 0.243, 0.5], ["Al", "8l", 0, 0.2534, 0.1689]], "relaxed_in": "r²SCAN", "starting_structure": "a calculated one from the Alexandria database"}, "values": {"plasma_frequency_eV": 5.55, "rms_fermi_velocity_1e5_m_per_s": 8.67, "resistivity_times_mean_free_path_1e-16_ohm_m2": 15.2, "lowest_plasma_frequency_eV": 5.01, "highest_plasma_frequency_eV": 6.05, "resistivity_times_mean_free_path_along_best_axis_1e-16_ohm_m2": 13.6, "resistivity_times_mean_free_path_along_worst_axis_1e-16_ohm_m2": 17.3}, "ground_state": {"method": "r²SCAN", "program": "dft", "energy_above_hull_meV_per_atom": 69, "magnetic_order": "none"}, "notes_on_the_results": {"notes": ["The plasma frequency is 6.05 eV along c, 5.55 along a and 5.01 along b, with a root mean square of 5.55. On their own k-mesh, these sums have 0.21 states per eV and atom at the Fermi level.", "The resistivity times λ is 13.6 × 10⁻¹⁶ Ω m² along c, 14.9 along a and 17.3 along b, with a harmonic mean of 15.2."]}, "run_times": {"this_property": ["r²SCAN single point with band energies, 8 runs (12 atoms, 320 k-points): from 8 s (bands at 93 k-points) to 22 s (bands at 578 k-points) on 16 vCPUs (AMD EPYC), summing to 2.1 min.", "BoltzTraP2, band interpolation and Boltzmann transport, 4 runs (12 atoms, 6 bands): from 11 s (221 irreducible k-points) to 25 s (1,513 irreducible k-points) on 4 vCPUs (AMD EPYC), summing to 63 s.", "Together these used 38 vCPU-minutes."]}}